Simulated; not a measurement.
{"formula": "Zn2SnO4", "space_group": "P4_122", "property": "point defect", "of": {"defect": "Sn on Zn's site", "site": ["Zn", "4a", 0, 0.2249, 0]}, "method": {"name": "r²SCAN supercell at one k-point, searched from several starting structures in PBEsol, relaxed in VASP, given its energies by single points in our DFT code, corrected for its size, and set against HSE06's band edges, with VASP's changes of energy in a larger supercell of 280 atoms", "program": "VASP 6.6.1 for the supercells' structures, with our DFT code for their energies, our DFT code for the band edges and the permittivity, and pydefect 0.10.1 for the correction", "known_error": "This sort of defect wasn't checked systematically, but donors' levels deeper than 0.1 eV were 0.4 eV from measured ones on average, and anion vacancies' 0.6 eV; formation energies were 0.5 eV off for Schottky and Frenkel pairs, nearly all in halides, and a like calculation of neutral oxygen vacancies was 0.8 eV off; those tests had no larger supercell. All those tests but the oxygen vacancies' had VASP's energies for the supercells, and not our DFT code's. The cells weren't relaxed again in our DFT code, which would usually change the energies only slightly."}, "notes": ["Only the nearest neighbours are listed, so longer bonds may be left out. An element's sites are numbered in the order in which the structure lists them. HSE06 often makes so wide a gap too narrow, by a few tenths of an eV or, in the widest, by over 2 eV, so levels may lie further from one edge or both than is given, and one just inside the true gap may be missed. The edges' error also passes into the formation energies of charged states, and of those with a shallow or localised carrier.", "The remaining notes are on the crystal's structure and ground state.", "The gap of an oxide of Zn, Cd, In or tetravalent Sn in r²SCAN is often half the real one."], "caution": "Some of these results are doubtful; see the notes after them.", "values": {"host_band_gap_eV": 3.26, "stable_charges": [2, 1, 0], "further_charges_may_be_stable": true, "transition_levels": [{"charges": "+2/+1", "above_valence_band_eV": 3.15, "below_conduction_band_eV": 0.11, "kind": "shallow donor"}, {"charges": "+1/0", "above_valence_band_eV": 3.23, "below_conduction_band_eV": 0.03, "kind": "shallow donor"}], "formation_energy_with_fermi_level_at_valence_band_top_eV": {"+2": -5.1, "+1": -1.96, "0": 1.27}, "formation_energy_with_fermi_level_in_mid_gap_eV": -1.84, "growth_for_these_energies": {"favours_the_defect": "most", "chemical_potentials_from_elements_at_0_K_eV": {"Sn": 0.0, "Zn": -0.47}, "in_equilibrium_with": ["the phases into which the crystal would decompose, in its place", "elemental Sn", "solid SnO₂ from the Materials Project"]}, "opposite_growth": {"chemical_potentials_from_elements_at_0_K_eV": {"Sn": -3.41, "Zn": -2.17}, "in_equilibrium_with": ["the phases into which the crystal would decompose, in its place", "O₂ gas at 1000 K and 1 bar", "solid ZnO from the Materials Project"], "adds_to_formation_energy_eV": 1.7}}, "structure": {"cell": {"a": 6.133, "c": 8.615}, "sites": [["Zn", "4a", 0, 0.2249, 0], ["Zn", "4c", 0.2538, 0.2538, 0.375], ["Sn", "4b", 0.5, 0.234, 0], ["O", "8d", 0.0102, 0.2554, 0.7561], ["O", "8d", 0.2574, 0.4776, 0.9901]], "relaxed_in": "r²SCAN", "starting_structure": "a calculated one from the Alexandria database"}, "ground_state": {"method": "r²SCAN", "program": "our DFT code", "energy_above_hull_meV_per_atom": 8, "magnetic_order": "none"}, "notes_on_the_results": {"notes": ["Charges from +2 to 0 were calculated, in a supercell of 112 atoms whose images lie 12.2 Å apart. There, at one mean-value k-point, away from Γ, VASP relaxed 19 defect structures with PBEsol, and then, with r²SCAN, the best at each charge that the defect held. A relaxation stops, often at its first step in the second functional, once it is predicted to gain under 4 meV more in the first or 8 meV in the second, and that gain is counted. One that runs out of steps may have up to 50 meV left. The size correction (after Kumagai and Oba) uses a static permittivity of 11.0. Each of two sites of Zn had its own search through the charges. The numbers here are for the site Zn1, on which the defect costs least in r²SCAN, to within 0.05 eV, at a charge of +2.", "Aligned by the mean electrostatic potential, HSE06's valence-band top lies 0.96 eV below r²SCAN's, and its conduction-band bottom 0.29 eV above r²SCAN's, whose gap is 2.01 eV with the supercell's settings. These values leave out spin–orbit coupling, which hardly changes the ground state's gap. Unless it is said below, a deep level stays put while those edges move, so its depth changes by that edge's shift.", "The formation energies and levels are from single points in our DFT code with r²SCAN, at the same k-point, on the structures that VASP relaxed: the perfect cell's and the defect's at a charge of +2. The elements' energies are our DFT code's too, as the chemical potentials are. The structures, the spins, the orbitals that decide which states count, the band masses and the changes in the larger supercell are VASP's. So are r²SCAN's own gap and band edges above. Any other structure's energy is VASP's, plus the two codes' difference at the nearest of those charges.", "With r²SCAN, VASP also relaxed the states that are stable or nearly so in a larger supercell, of 280 atoms whose images lie 16.2 Å apart, and corrected them likewise. That changed their energies by −0.05 eV at +2. The results include those changes, while the structures and any other state's energy are the first cell's. Counting from the valence-band top, the first cell alone gave (+2/+1) shallow, about 0.11 eV from the conduction-band bottom by a hydrogen-like model; (+1/0) shallow, about 0.028 eV from the conduction-band bottom by a hydrogen-like model.", "The level (+2/+1) is shallow: no deeper state of its electron was found by a search that began in PBEsol, and a hydrogen-like model with a calculated band mass of 0.25 free-electron masses binds it by roughly 0.11 eV. The level (+1/0) is shallow: no deeper state of its electron was found by a search that began in PBEsol, and a hydrogen-like model with a calculated band mass of 0.25 free-electron masses binds it by roughly 0.028 eV.", "At a charge of +2, it has 6 O at 2.03 to 2.11 Å, where Zn had 6 O at 2.05 to 2.21 Å.", "These energies put the crystal 8 meV per atom above its competing phases of other formulas, which is within the functional's error, so it is taken as level with them, which narrows the chemical potentials' range or fixes them.", "No run was made at a negative charge, since the search stops where PBEsol shows no level of the defect's own for more electrons, so such a state isn't ruled out.", "The levels on the other site are only for information, and are from r²SCAN's energies in the first supercell, counted from HSE06's valence-band top. On Zn2 it costs 0.73 eV more in mid-gap, and has (+2/+1) at 2.50 eV; (+1/0) not settled. So a lower state on another site may have been missed.", "O₂ is taken as no richer than at 1000 K and 1 bar, and all else is at 0 K. With the Fermi level less than 2.55 eV above the valence-band top its energy is below zero, so it would form until it had pushed the Fermi level back."]}, "run_times": {"this_property": ["Our DFT code, HSE06 single point with band energies (28 atoms, 32 k-points, bands at 2 k-points): 2.3 min on 16 vCPUs (AMD EPYC).", "Our DFT code, r²SCAN single point with band energies (28 atoms, 64 k-points, bands at 4 k-points): 20 s on 4 vCPUs (AMD EPYC).", "Our DFT code, r²SCAN DFPT Γ-point phonons, permittivity and Born charges with their ground state (28 atoms, 54 k-points, further k-points of its own for the field's response): 2.7 min on 16 vCPUs (AMD EPYC).", "pydefect, finite-size charge corrections, 17 runs: 2 to 4 s each on 4 vCPUs (AMD EPYC), summing to 48 s.", "Our DFT code, r²SCAN single point, 2 runs (112 atoms, 1 k-point): 27 s and 32 s (charged cell) on 4 vCPUs (Intel Xeon).", "Its runs, timed or not, include those on the perfect crystal, and any on an element, but not those behind its hull of competing phases."]}}